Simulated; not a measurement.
{"formula": "Tl3Cr2Cl7", "space_group": "I4/mmm", "property": "plasma frequency and Fermi velocity", "method": {"name": "r²SCAN+U+rVV10 (U = 1 eV on Cr)", "program": "The DFT code and BoltzTraP2 26.3.1", "known_error": "In our tests on 28 metals, its plasma frequencies missed the measured ones by 13% in the median and were mostly too high, most of all in the magnets Fe and FeSn, at 1.7 and 2.6 times the measured."}, "notes": ["BoltzTraP2 interpolated the bands from 198 irreducible k-points. The sums over the Fermi surface are at 300 K, without spin–orbit coupling. The plasma frequency is Drude's, unscreened. All electrons are taken to have one mean free path λ, which isn't calculated. Correlations that make electrons heavier are left out.", "These figures depend on the U, and this method can leave a real Mott insulator metallic.", "These are the figures of the magnetic order that is given, and can change much with that order.", "The remaining notes are on the crystal's structure and ground state.", "r²SCAN+U+rVV10 can choose the wrong magnetic order, or give one to a crystal that really has none."], "caution": "Some of these results are doubtful; see the notes after them.", "structure": {"cell": {"a": 4.913, "c": 25.44}, "sites": [["Tl", "2a", 0, 0, 0], ["Tl", "4e", 0, 0, 0.1825], ["Cr", "4e", 0, 0, 0.4026], ["Cl", "2b", 0, 0, 0.5], ["Cl", "4e", 0, 0, 0.3058], ["Cl", "8g", 0, 0.5, 0.095]], "relaxed_in": "r²SCAN+U+rVV10 (U = 1 eV on Cr)", "starting_structure": "a calculated one from the Alexandria database"}, "values": {"plasma_frequency_eV": 1.67, "rms_fermi_velocity_1e5_m_per_s": 4.13, "resistivity_times_mean_free_path_1e-16_ohm_m2": 90.8, "lowest_plasma_frequency_eV": 0.06, "highest_plasma_frequency_eV": 2.05, "resistivity_times_mean_free_path_along_best_axis_1e-16_ohm_m2": 60.7, "resistivity_times_mean_free_path_along_worst_axis_1e-16_ohm_m2": null, "spin_polarisation_of_current_percent": 100}, "ground_state": {"method": "r²SCAN+U+rVV10", "program": "dft", "energy_above_hull_meV_per_atom": 22, "magnetic_order": "ferromagnetic", "kind_of_order_is_decided_in_this_method": false}, "notes_on_the_results": {"notes": ["The plasma frequency is 2.05 eV in the ab plane and 0.06 along c, with a root mean square of 1.67.", "The resistivity times λ is 60.7 × 10⁻¹⁶ Ω m² in the ab plane and 8900 along c, with a harmonic mean of 90.8. A product of over 999 isn't given as a value, since it is only rough, and the k-mesh's noise can make it far too low.", "The mean plasma frequency is 1.67 eV for the majority spin and 0.00 eV for the minority spin, which add in squares. In these sums the two spins have 0.16 and 0.00 states per eV and atom. With one relaxation time, the current's spin polarisation is 100%, in favour of the majority spin.", "A plasma frequency under 0.2 eV may be mostly the k-mesh's noise.", "The remaining notes are on the crystal's structure and ground state.", "The magnetic order is undecided, since the lowest states are too close to rank with confidence.", "The Cr ions lie on a symmetry axis and, by a rough count from the net moment, may have their d level partly filled, and no run started from a Jahn–Teller distortion that alternates from ion to ion. So r²SCAN+U+rVV10 could have missed a gap that needs such a distortion, or an order of the orbitals or charges.", "The crystal comes out as a metal with its U, which suits insulators: a U favours moments, and an order of charges or orbitals that would open a gap can be missed."]}, "run_times": {"this_property": ["r²SCAN+U+rVV10 single point with band energies, 5 runs (12 atoms, 288 k-points, spin-polarised): from 12 s (bands at 35 k-points) to 37 s (bands at 320 k-points) on 16 vCPUs, summing to 2.1 min.", "BoltzTraP2, band interpolation and Boltzmann transport, 3 runs (12 atoms, 4 bands): from 3 s (35 irreducible k-points) to 5 s (198 irreducible k-points) on 4 vCPUs (Intel Xeon), summing to 12 s.", "Together these used 35 vCPU-minutes."]}}